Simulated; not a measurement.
{"formula": "Sr2CdWO6", "space_group": "I4/m", "property": "electric field gradients and quadrupole couplings", "method": {"name": "r²SCAN", "program": "dft", "known_error": "In our tests on 74 crystals, 83 quadrupole couplings of various elements lay typically 10% from the measured ones, and within 25% four times in five, though small ones can be far off."}, "notes": ["The gradients are for atoms at rest. Vzz is the tensor's principal value of largest size. A coupling is the size of eQVzz/h, for the isotope's tabulated quadrupole moment Q (Stone, IAEA, INDC(NDS)-0833, 2021). A site's number counts its element's sites in the structure's order.", "Spin–orbit coupling is left out, which can move the gradients at and beside W. In our tests it moved some heavy elements' by next to nothing, and Bi's in Bi₂Se₃ by over half.", "We haven't compared a gradient at W with measurement, so the known error doesn't cover it.", "The remaining notes are on the crystal's structure and ground state.", "A real form can lie above another if it is made at high pressure or temperature. DFT can also misrank two forms, as r²SCAN puts rutile above anatase, and hcp Co above bcc.", "In a wide-gap oxide of Ti, V, Nb, Ta, Mo or W, the gap in r²SCAN is typically 0 to 15% below the measured edge of absorption, by our tests."], "caution": "The crystal's structure or ground state is in some doubt; see the notes after the results.", "structure": {"cell": {"a": 5.724, "c": 8.325}, "sites": [["Sr", "4d", 0, 0.5, 0.25], ["Cd", "2a", 0, 0, 0], ["W", "2b", 0, 0, 0.5], ["O", "4e", 0, 0, 0.2691], ["O", "8h", 0.2082, 0.3356, 0]], "relaxed_in": "r²SCAN", "starting_structure": "a calculated one from the Materials Project"}, "values": {"sites": {"Sr": {"Vzz_1e21_V_per_m2": -8.5, "asymmetry": 0.0, "isotope": "87Sr", "quadrupole_coupling_size_MHz": 62.7, "highest_NQR_line_MHz": 10.4}, "Cd": {"Vzz_1e21_V_per_m2": -0.39, "asymmetry": 0.0}, "W": {"Vzz_1e21_V_per_m2": 4.67, "asymmetry": 0.0}, "O1": {"Vzz_1e21_V_per_m2": 2.11, "asymmetry": 0.0, "Vzz_axis": "along c (towards a neighbouring W)", "isotope": "17O", "quadrupole_coupling_size_MHz": 1.31, "highest_NQR_line_MHz": 0.392}, "O2": {"Vzz_1e21_V_per_m2": 2.6, "asymmetry": 0.47, "Vzz_axis": "at right angles to c", "isotope": "17O", "quadrupole_coupling_size_MHz": 1.61, "highest_NQR_line_MHz": 0.465}}}, "ground_state": {"method": "r²SCAN", "program": "dft", "energy_above_hull_meV_per_atom": 17, "magnetic_order": "none"}, "notes_on_the_results": {"notes": ["By Löwdin's projections, O1's p orbital along the axis of Vzz holds 1.65 electrons, and the two across it 1.69 each on average; O2's p orbital along the axis of Vzz holds 1.64 electrons, and the two across it 1.69 each on average. These counts move charge from anions to cations, so they compare only between sites with like neighbours, and to about 0.03 electron. In our tests an imbalance of under 0.2 electron followed the gradient poorly.", "The remaining notes are on the crystal's structure and ground state.", "The crystal lies 17 meV per atom above another structure of this formula, one from the Materials Project in space group P2_1/c."]}, "run_times": {"this_property": ["r²SCAN single point with electric field gradients (10 atoms, 300 k-points): 10 s on 4 vCPUs (AMD EPYC).", "r²SCAN single point (10 atoms, 300 k-points): 12 s on 4 vCPUs (AMD EPYC).", "Together these used 88 vCPU-seconds."]}}